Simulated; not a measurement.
{"formula": "BaNiZn4", "space_group": "Immm", "property": "orbital make-up of the electronic states", "method": {"name": "r²SCAN, with Löwdin's projections of the states", "program": "our DFT code", "known_error": "In our tests on 61 crystals, our DFT code and VASP agreed within 0.05 eV on a centre and 1 point on a share nine times in ten, but another choice of orbitals often changes a share by 10 to 60% of itself, and typically moves a centre by 0.1 eV, or by 0.3 for an early metal's d and 0.7 for a metal's p."}, "notes": ["Our DFT code projects the states on free atoms' orbitals, made orthogonal by Löwdin's method, and our own script averages over energy, so counts and shares are approximate.", "A shell's centre is the mean energy of the middle 80% of its filled states, over all its element's atoms, and its marks are the means around their 10% and 90% points. Its count includes its share of the bonds, so a formally empty shell has one too.", "In our tests against measurement (in arXiv:1505.05245 and arXiv:2007.11150), r²SCAN put the d states of Zn and Cd 1.6 to 3.2 eV too high.", "Energies are from the Fermi level, and states are counted down to −12 eV, or −17 for Ba 5p and Zn 3d. A shell may have gaps between its marks, so its centre is a mean and needn't be a level. Weight in a distant band can pull a mark far out, and the centre too.", "Densities of states are of both spins, and are converged to about 5%, except beside narrow peaks and in dips. Those at the Fermi level are averaged over about 0.1 eV, so beside a steep edge they take in its tail.", "The empty d shell of Ba is projected on for the shares, and not for the counts.", "The d shell of Ba is wide enough to take in part of the neighbours' states, so its weight at the Fermi level can be too high.", "These states are calculated without spin–orbit coupling, which would split Ba 5p."], "caution": "Some of these results are doubtful; see the notes after them.", "structure": {"cell": {"a": 4.914, "b": 6.341, "c": 16.052}, "sites": [["Ba", "4i", 0, 0, 0.281], ["Ni", "4e", 0.2337, 0, 0], ["Zn", "4h", 0, 0.187, 0.5], ["Zn", "4j", 0.5, 0, 0.126], ["Zn", "8l", 0, 0.2862, 0.083]], "relaxed_in": "r²SCAN", "starting_structure": "a calculated one from the Alexandria database"}, "values": {"filled_shells": {"Ba 5p": {"electrons_per_atom": 6.0, "centre_eV": -14.0, "lower_mark_eV": -14.3, "upper_mark_eV": -13.8}, "Ni 3d": {"electrons_per_atom": 9.1, "centre_eV": -1.96, "lower_mark_eV": -3.5, "upper_mark_eV": -0.9}, "Zn 3d": {"electrons_per_atom": 10.0, "centre_eV": -7.33, "lower_mark_eV": -7.8, "upper_mark_eV": -7.0}}, "states_at_the_fermi_level_per_eV_per_atom": 0.46, "mean_states_per_eV_per_atom_in_ranges_from_the_fermi_level": {"−1.5 to 0 eV": 0.67, "−0.3 to 0 eV": 0.49, "0 to 0.3 eV": 0.49, "0 to 1.5 eV": 0.51}, "shares_at_the_fermi_level_percent": {"Ba 5d": 29, "Ni 3d": 16, "Zn 3d": 1, "the rest": 55}, "states_at_the_fermi_level_per_eV_per_atom_of_its_element": {"Ba 5d": 0.8, "Ni 3d": 0.44, "Zn 3d": 0.006}}, "ground_state": {"method": "r²SCAN", "program": "our DFT code", "energy_above_hull_meV_per_atom": 115, "magnetic_order": "none"}, "notes_on_the_results": {"notes": ["Within 1.5 eV of the Fermi level the density of states, per eV and atom and averaged over about 0.1 eV, is highest (0.95) at −1.00 eV. It stays above half of that from −2.43 to −0.63 eV, which reaches beyond those 1.5 eV. Within 1.5 eV of the Fermi level it is lowest (0.34) at the upper end of that range.", "The rest of the states lies in shells that aren't named, such as most elements' outer s, or in no orbital, as between the atoms. At the Fermi level it is so large that the named shells are a poor description. Most metals' empty p shells aren't projected on, so their neighbours' counts and shares take in part of that weight."]}, "run_times": {"this_property": ["Our DFT code, r²SCAN single point with density of states, 2 runs (12 atoms, 8×8×8 k-mesh, 14×14×14 k-mesh for the density of states): 62 to 92 s each on 16 vCPUs (AMD EPYC).", "Of these, the runs added for the analysis of the shells (methods run: r²SCAN) used 17 vCPU-minutes.", "Of these, the runs added for the analysis of the Fermi level (methods run: r²SCAN) used 25 vCPU-minutes.", "A calculation may also rest on runs that weren't added for it."]}}